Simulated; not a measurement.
{"film": "amorphous InGaZnO₄ of low density (4.75 g/cm³)", "defect": "two H in an oxygen vacancy", "method": "Plane-wave PAW DFT in VASP 6.6.1, with the potentials In_d, Ga_d_GW, Zn, O and H, at 450 eV, in a periodic amorphous cell of about 72 metal atoms, made self-consistent at the one k-point (¼, ¼, ¼). Each run begins with a rough one in PBEsol, which in a charged cell gives a BRMIX warning, as it starts from neutral atoms. Every run is a single point at a structure that r²SCAN relaxed in our DFT code, in a cell that a learned potential had quenched. A defect's structure is a minimum from a search about one site. It needn't be the lowest there, nor its charge the stable one. The cell has one defect for about 100 O, and a uniform background cancels any charge. Its O are matched to the perfect film's by the least movement, which also names any vacant site, and a distance from the defect is from the nearest of that site and its H. r²SCAN and LAK are meta-GGAs, and HSE06 is a screened hybrid. A quadrupole coupling, as NMR sees it, is C_Q = eQV_zz/h, where V_zz is the largest principal value in size of the electric field gradient at the nucleus, with the atoms at rest and no spin. η is that tensor's asymmetry, from 0 to 1, and near 1 the sign of C_Q means little. Q is 2.85783 for ²H, −25.58 for ¹⁷O, 772 for ¹¹⁵In, 107 for ⁷¹Ga and 122 for ⁶⁷Zn, in mb (Pyykkö, Mol. Phys. 116, 1328, 2018), the last good to 8%. The cores are frozen, so their polarisation is left out. The atoms described are any H, any hydroxyl's O, the nearest metal to any H on metal and, where electrons are trapped, the nearby metal or pair of metals whose spheres gain most s electrons in r²SCAN. Beside an H, those must also match the metals that hold the electrons in our DFT code. If that leaves no O or no metal, the most changed one is added, which is that within 4 Å whose 1s level the defect moves most, up or down. In, Ga and Zn count as bonded to O within 2.65, 2.35 and 2.5 Å, and to H within 2.45, 2.2 and 2.25, and H to O within 1.3.", "film's_making": "The film is modelled by 8 cubic, periodic and stoichiometric cells of 168 atoms, with no surface and no hydrogen of their own. A learned potential cooled each from a melt, at 10 K/ps from 1,900 to 700 K, in a swollen box that it then released, which left it less dense, with wider voids. r²SCAN relaxed the cells to zero pressure, though a cube keeps a shear stress of about 1 GPa, and aged them: it put a vacancy (neutral, and +2) or a proton at each O, or a hydride beside each metal atom, relaxed, undid that and relaxed again, and kept any form that was over 0.04 eV lower with no O–O or metal–metal bond. A wider search can still find lower ones. A sputtered or ALD film isn't made so, and its structure may differ.", "known_errors": "Against PySCF's r²SCAN with all electrons in 11 small molecules, the gradients at In, Ga and Zn were on average 10 to 12% too small with the usual potentials, and 2 to 4% with semicore ones, which free the next s and p shells. With either they were about 4% too small at O, and 3% too large at H. In four cells of amorphous InGaZnO₄, semicore potentials raised In's by 10%, Ga's by 9% and Zn's by 4%. No value here is corrected for that. In five defects' cells with the usual potentials, a cutoff of 600 eV or four k-points moved an element's in r²SCAN by under 1% on average. No larger cell was tried, and no second code has repeated a film.", "lab_check": "Against seven measured couplings of Zn, Ga and O in crystalline oxides and hydroxides, r²SCAN's median miss was 20%, which misses our bar of 15%, LAK's 20% and HSE06's 18%. r²SCAN's were 20 to 26% too small at three Ga, 43% at the one Zn, and up to 17% too large at three O. With semicore potentials, which we tried afterwards, its median miss was 18%. We found none at In or H, or in a film.", "series": "Quadrupole couplings: pairs of H in oxygen vacancies in amorphous InGaZnO₄ of low density (4.75 g/cm³)", "cell": {"name": "cell 1, site 149", "atoms_with_no_defect": "In24 Ga24 Zn24 O96", "side_Å": 13.92, "film's_density_g/cm³": 4.75}, "charge": "+2", "hydrogen_is": "one H on metal and a hydroxyl", "metals_about_the_vacant_site_in_the_perfect_film": "In2Ga", "atoms_within_4_Å_of_the_defect_or_described_below,_by_their_numbers_in_this_cell,_xyz_in_Å": "the vacant site: -0.54 -0.17 -0.15; H 167: 0.00 0.00 0.00; H 168: 1.42 -1.40 2.70; O 86: 1.01 -1.79 1.91; Ga 39: 0.15 0.56 -1.51; In 23: -0.97 -1.08 1.57; O 87: 1.95 -2.00 4.60; In 6: -2.70 -0.41 -0.98; Zn 61: 1.65 -3.63 1.85; O 74: -2.58 0.28 1.06; Zn 64: -0.03 -2.03 4.60; O 84: -1.53 1.12 -2.06; O 133: -1.84 -2.36 0.16; O 130: 0.24 0.04 4.57; O 81: 1.05 -0.52 -2.65; O 147: 1.19 2.08 -1.88; O 85: -1.54 -1.89 3.37; Ga 27: 3.04 -3.49 4.52; In 18: 2.02 -0.07 5.65; O 92: 2.50 -4.64 3.19; O 113: -2.58 -1.84 -2.44; In 17: -1.24 -3.26 -1.82; O 125: 1.06 -4.49 0.32", "nuclei": [{"nucleus": "²H of atom 167", "is": "an H on metal", "neighbours_(and_how_many_O_each_metal_has)": "Ga at 1.62 Å (3 O), In at 2.13 Å (4 O); nearest O at 2.80 and 2.80 Å", "C_Q_MHz": {"r²SCAN": 0.078, "LAK": 0.082, "HSE06": 0.081}, "η": {"r²SCAN": 0.1, "LAK": 0.1, "HSE06": 0.1}}, {"nucleus": "²H of atom 168", "is": "a hydroxyl's H", "neighbours_(and_how_many_O_each_metal_has)": "nearest O at 0.974 and 2.06 Å; its O has Zn at 1.95 Å (3 O), In at 2.13 Å (4 O)", "C_Q_MHz": {"r²SCAN": 0.27, "LAK": 0.27, "HSE06": 0.271}, "η": {"r²SCAN": 0.07, "LAK": 0.07, "HSE06": 0.07}}, {"nucleus": "¹⁷O of atom 86", "is": "a hydroxyl's O", "neighbours_(and_how_many_O_each_metal_has)": "Zn at 1.95 Å (3 O), In at 2.13 Å (4 O); H at 0.974 Å", "from_the_defect_Å": 0.97, "in_the_perfect_film": "Zn at 1.86 Å (3 O), Zn at 1.93 Å (4 O), In at 2.00 Å (4 O)", "moved_from_there_Å": 0.98, "in_the_perfect_film_in_r²SCAN": {"C_Q_MHz": 4.72, "η": 0.57}, "C_Q_MHz": {"r²SCAN": 7.07, "LAK": 6.9, "HSE06": 7.14}, "η": {"r²SCAN": 0.55, "LAK": 0.64, "HSE06": 0.54}}, {"nucleus": "⁷¹Ga of atom 39", "is": "the nearest metal to an H on metal", "neighbours": "O at 1.81, 1.85 and 1.87 Å; H at 1.62 Å; nearest metal Zn at 2.71 Å", "from_the_defect_Å": 1.62, "in_the_perfect_film": "O at 1.81, 1.81, 1.87 and 1.88 Å; nearest metal Zn at 2.71 Å", "moved_from_there_Å": 0.15, "in_the_perfect_film_in_r²SCAN": {"C_Q_MHz": 17.4, "η": 0.77}, "C_Q_MHz": {"r²SCAN": 12.3, "LAK": 12.2, "HSE06": 12.7}, "η": {"r²SCAN": 0.79, "LAK": 0.8, "HSE06": 0.82}}], "other_atoms_within_4_Å": {"columns": "the atom (and its neighbours), its distance from the defect in Å, C_Q in MHz in the perfect film in r²SCAN, the same here in r²SCAN, LAK and HSE06, and η here in r²SCAN", "rows": ["In 23 (4 O and 1 H, was 4 O) 1.98 -275 182 177 196 0.88", "O 87 (InGaZn) 2.06 -5.19 4.32 3.94 4.49 0.55", "In 6 (5 O, was 6 O) 2.33 360 267 263 283 0.74", "Zn 61 (3 O) 2.40 57.3 53.6 54.3 54.3 0.26", "O 74 (In2Zn) 2.41 5.36 6.87 6.36 7.11 0.19", "Zn 64 (4 O) 2.47 -15.9 29.2 30.0 29.6 0.24", "O 84 (In2Ga, was In3Ga) 2.51 4.94 5.56 5.09 5.86 0.60", "O 133 (In4) 2.57 2.13 2.57 2.20 2.83 0.80", "O 130 (InGaZn) 2.63 -4.25 -3.69 -3.44 -3.83 0.72", "O 81 (InGaZn) 2.90 -4.97 -5.02 -4.65 -5.27 0.92", "O 147 (InGaZn2) 3.04 -3.41 -2.99 -2.80 -3.08 0.89", "O 85 (InGaZn) 3.07 -4.40 5.17 4.74 5.40 0.39", "Ga 27 (4 O) 3.21 -13.3 9.2 9.1 9.7 0.81", "In 18 (5 O) 3.28 306 -317 -313 -335 0.86", "O 92 (GaZn2) 3.45 5.47 5.49 4.93 5.65 0.26", "O 113 (In2Zn) 3.49 4.93 4.70 4.26 4.95 0.36", "In 17 (5 O) 3.58 318 285 281 301 0.64", "O 125 (InZn2) 3.92 4.23 4.54 4.22 4.77 0.71"]}, "run_times": ["r²SCAN ground state, with core levels and field gradients, in VASP, 2 runs (168 to 169 atoms): 496 to 685 s each on 16 vCPUs (AMD EPYC, Intel Xeon).", "LAK ground state, with core levels and field gradients, in VASP (169 atoms): 855 s on 16 vCPUs (AMD EPYC).", "HSE06 ground state, with core levels and field gradients, in VASP (169 atoms): 2,885 s on 16 vCPUs (AMD EPYC)."]}